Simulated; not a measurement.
{"formula": "Sr2Au4GeSi3", "space_group": "P-4m2", "property": "orbital make-up of the electronic states", "method": {"name": "r²SCAN, with Löwdin's projections of the states", "program": "our DFT code", "known_error": "In our tests on 61 crystals, our DFT code and VASP agreed within 0.05 eV on a centre and 1 point on a share nine times in ten, but another choice of orbitals often changes a share by 10 to 60% of itself, and typically moves a centre by 0.1 eV, or by 0.3 for an early metal's d and 0.7 for a metal's p."}, "notes": ["Our DFT code projects the states on free atoms' orbitals, made orthogonal by Löwdin's method, and our own script averages over energy, so counts and shares are approximate.", "A shell's centre is the mean energy of the middle 80% of its filled states, over all its element's atoms, and its marks are the means around their 10% and 90% points. Its count includes its share of the bonds, so a formally empty shell has one too.", "Energies are from the Fermi level, and states are counted down to −12 eV, or −17 for Ge 4s, Ge 4p and Si 3p. A shell may have gaps between its marks, so its centre is a mean and needn't be a level. Weight in a distant band can pull a mark far out, and the centre too.", "Densities of states are of both spins, and are converged to about 5%, except beside narrow peaks and in dips. Those at the Fermi level are averaged over about 0.1 eV, so beside a steep edge they take in its tail.", "The rest of the states lies in shells that aren't named, such as most elements' outer s, or in no orbital, as between the atoms. Most metals' empty p shells aren't projected on, so their neighbours' counts and shares take in part of that weight.", "The empty d shell of Sr is projected on for the shares, and not for the counts.", "The d shell of Sr is wide enough to take in part of the neighbours' states, so its weight at the Fermi level can be too high.", "These states are calculated without spin–orbit coupling, which would split Au 5d."], "values": {"filled_shells": {"Au 5d": {"electrons_per_atom": 9.6, "centre_eV": -5.4, "lower_mark_eV": -6.7, "upper_mark_eV": -3.6}, "Ge 4s": {"electrons_per_atom": 1.7, "centre_eV": -8.42, "lower_mark_eV": -11.1, "upper_mark_eV": -2.1}, "Ge 4p": {"electrons_per_atom": 3.0, "centre_eV": -3.53, "lower_mark_eV": -7.5, "upper_mark_eV": -0.7}, "Si 3p": {"electrons_per_atom": 3.3, "centre_eV": -3.32, "lower_mark_eV": -6.7, "upper_mark_eV": -0.5}}, "states_at_the_fermi_level_per_eV_per_atom": 0.35, "mean_states_per_eV_per_atom_in_ranges_from_the_fermi_level": {"−1.5 to 0 eV": 0.44, "−0.3 to 0 eV": 0.41, "0 to 0.3 eV": 0.34, "0 to 1.5 eV": 0.29}, "shares_at_the_fermi_level_percent": {"Si 3p": 41, "Sr 4d": 17, "Au 5d": 14, "Ge 4p": 10, "Ge 4s": 3, "the rest": 15}, "states_at_the_fermi_level_per_eV_per_atom_of_its_element": {"Sr 4d": 0.31, "Au 5d": 0.12, "Ge 4s": 0.11, "Ge 4p": 0.34, "Si 3p": 0.48}}, "structure": {"cell": {"a": 4.422, "c": 10.414}, "sites": [["Sr", "2g", 0, 0.5, 0.2481], ["Au", "1a", 0, 0, 0], ["Au", "1b", 0.5, 0.5, 0], ["Au", "2g", 0, 0.5, 0.6337], ["Ge", "1c", 0.5, 0.5, 0.5], ["Si", "1d", 0, 0, 0.5], ["Si", "2g", 0, 0.5, 0.8713]], "relaxed_in": "r²SCAN", "starting_structure": "a calculated one from the Alexandria database"}, "ground_state": {"method": "r²SCAN", "program": "our DFT code", "energy_above_hull_meV_per_atom": 36, "magnetic_order": "none"}, "notes_on_the_results": {"notes": ["Within 1.5 eV of the Fermi level the density of states, per eV and atom and averaged over about 0.1 eV, is highest (0.52) at −1.20 eV. Within 1.5 eV of the Fermi level it is lowest (0.25) at +1.15 eV."]}, "run_times": {"this_property": ["Our DFT code, r²SCAN single point with density of states, 2 runs (10 atoms, 256 k-points, 1,575-point k-mesh for the density of states): 30 to 41 s each on 16 vCPUs.", "Of these, the runs added for the analysis of the shells (methods run: r²SCAN) used 11 vCPU-minutes.", "Of these, the runs added for the analysis of the Fermi level (methods run: r²SCAN) used 8.0 vCPU-minutes.", "A calculation may also rest on runs that weren't added for it."]}}